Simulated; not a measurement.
{"formula": "Zr4AlGeC2", "space_group": "P-6m2", "property": "relaxed structure and formation energy", "method": {"name": "r²SCAN", "program": "dft", "known_error": "On alloys and other crystals with few anions or none in our tests, it missed measured formation enthalpies by 0.05 eV per atom and volumes by 1.5% on average. Its competing phases and elements may have used any of our builds. Put on one zero, their energies agreed within 0.13 meV per atom in nine of ten, but about one magnetic run in fifty ended in another state."}, "notes": ["A learned potential took the relaxation's first steps, and DFT finished it. No distortion of lower symmetry was looked for, except any that an order of spins or orbitals brings, so the crystal may be unstable against one.", "The hull is built from a list of measured and predicted phases of these elements, in the same method. Most of those were relaxed by a learned potential and then loosely by DFT, which in a few left the potential's cell as it was.", "In our tests the cohesive energies of 22 transition metals missed by 0.4 eV per atom on average, and a compound carries its elements' errors in proportion.", "The states at the Fermi level are averaged over about 0.1 eV.", "A label such as Zr1 counts that element's sites, in the structure's order.", "Our list of phases has no other structure of this formula, so none was compared."], "structure": {"cell": {"a": 3.331, "c": 14.131}, "sites": [["Zr", "2g", 0, 0, 0.3459], ["Zr", "2h", "1/3", "2/3", 0.1666], ["Al", "1a", 0, 0, 0], ["Ge", "1d", "1/3", "2/3", 0.5], ["C", "2i", "2/3", "1/3", 0.2565]], "relaxed_in": "r²SCAN", "before_relaxation": {"source": "a calculated one from the Open Quantum Materials Database", "space_group": "P-6m2", "cell": {"a": 3.337, "c": 14.167}, "sites": [["Zr", "2g", 0, 0, 0.3445], ["Zr", "2h", "1/3", "2/3", 0.1651], ["Al", "1a", 0, 0, 0], ["Ge", "1d", "1/3", "2/3", 0.5], ["C", "2i", "2/3", "1/3", 0.2546]]}}, "values": {"formation_energy_eV_per_atom": -0.823, "energy_above_hull_meV_per_atom": 84, "cohesive_energy_eV_per_atom": 6.51, "band_gap_eV": 0.0, "states_at_fermi_level_per_eV_per_atom": 0.36, "unenhanced_sommerfeld_coefficient_mJ_per_K2_per_mol_of_atoms": 0.84, "density_g_per_cm3": 5.98, "volume_Å3_per_atom": 16.97, "magnetic_order": "none", "dimensions_of_bonding": 3, "is_polar": false, "nearest_neighbours_Å": {"Zr–C": 2.3, "Zr–Ge": 2.91, "Zr–Al": 3.04}, "neighbours": {"Zr1": "3 C at 2.30 Å, 3 Ge at 2.91 Å and 9 Zr (3 at 3.18 and 6 at 3.33 Å)", "Zr2": "3 C at 2.30 Å, 3 Al at 3.04 Å and 9 Zr (3 at 3.18 and 6 at 3.33 Å)", "Al": "6 Zr at 3.04 Å", "Ge": "6 Zr at 2.91 Å", "C": "6 Zr at 2.30 Å [CZr₆ octahedron]"}, "shortest_distances_of_other_pairs_Å": {"Al–Al": 3.33, "Ge–Ge": 3.33}, "lowest_mixture_of_other_formulas": [{"formula": "ZrC", "space_group": "Fm-3m", "share_of_atoms": 0.458, "formation_energy_eV_per_atom": -1.003, "structure_is_from": "the Materials Project"}, {"formula": "Zr10Ge6C", "space_group": "P-31m", "share_of_atoms": 0.354, "formation_energy_eV_per_atom": -0.944, "structure_is_by_analogy": true}, {"formula": "ZrAl2", "space_group": "P6_3/mmc", "share_of_atoms": 0.188, "formation_energy_eV_per_atom": -0.607, "structure_is_from": "the Materials Project"}], "energy_above_that_mixture_meV_per_atom": 84}, "notes_on_the_results": {"notes": ["Through its 3 C, each Zr shares edges with 3 Zr, and corners with 9 Zr (Zr–C–Zr 93 to 180°). That count leaves out Al and Ge.", "The formation energy is relative to ω-Zr (lower in r²SCAN than its usual form), fcc Al, diamond Ge and graphite.", "No lower state came from starting with parallel spins."]}, "run_times": {"relaxation_and_ground_state": ["The learned potential PET-MAD, first guess at the structure, which DFT may not use (8 atoms): 16 s on 4 vCPUs (AMD EPYC).", "r²SCAN single point, 5 runs (8 atoms): from 8 s (363 k-points, light settings) to 17 s (900 k-points) on 4 vCPUs (AMD EPYC), summing to 63 s.", "r²SCAN relaxation (8 atoms, 363 k-points, 4 steps): 15 s on 4 vCPUs (AMD EPYC).", "r²SCAN relaxation (8 atoms, 900 k-points, 4 steps): 15 s on 16 vCPUs (AMD EPYC).", "r²SCAN single point with band energies (8 atoms, 432 k-points, bands at 150 k-points): 24 s on 4 vCPUs (AMD EPYC).", "Together these used 12 vCPU-minutes."]}}